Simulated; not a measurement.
{"formula": "Cm2Rh3Cu", "space_group": "R-3m", "property": "electric field gradients and quadrupole couplings", "method": {"name": "r²SCAN", "program": "dft", "known_error": "In our tests on 74 crystals, none a known magnet or with a U, 83 quadrupole couplings lay typically 10% from the measured ones, but small ones can be far off, and in four salts with nearly degenerate d orbitals Fe's Mössbauer splittings were mostly 1.6 to 3 times too large."}, "notes": ["The gradients are for atoms at rest. Vzz is the tensor's principal value of largest size. A coupling is the size of eQVzz/h, for the isotope's tabulated quadrupole moment Q (Stone, IAEA, INDC(NDS)-0833, 2021).", "Spin–orbit coupling is left out, which can move the gradients at and beside Cm. In our tests it moved some heavy elements' by next to nothing, and Bi's in Bi₂Se₃ by over half.", "The gradients are those of the magnetic state, whose order, uneven filling of the orbitals or slight distortion can give a site a gradient or an asymmetry that the structure's symmetry forbids. Where it makes a site's atoms differ, the largest is given. An NQR line leaves out the hyperfine field of that order, which would split it.", "The remaining notes are on the crystal's structure and ground state.", "Nearly all the compounds of Cm from which the hull is built are copies of like elements' compounds, so a missing competing phase is likelier than usual.", "r²SCAN can choose the wrong magnetic order in a metal."], "caution": "Some of these results are doubtful; see the notes after them.", "values": {"sites": {"Cm": {"Vzz_1e21_V_per_m2": null}, "Rh": {"Vzz_1e21_V_per_m2": -8.8, "asymmetry": 0.48}, "Cu": {"Vzz_1e21_V_per_m2": -4.41, "asymmetry": 0.0, "Vzz_axis": "along c", "isotope": "63Cu", "quadrupole_coupling_size_MHz": 23.5, "highest_NQR_line_MHz": 11.7}}}, "structure": {"cell": {"a": 5.446, "c": 12.294}, "sites": [["Cm", "6c", 0, 0, 0.3725], ["Rh", "9d", 0.5, 0, 0.5], ["Cu", "3a", 0, 0, 0]], "relaxed_in": "r²SCAN", "starting_structure": "a guess, made by putting other elements into another crystal's structure, with its cell estimated from like compounds, by learned potentials and a fit to DFT's volumes"}, "ground_state": {"method": "r²SCAN", "program": "dft", "energy_above_hull_meV_per_atom": 5, "magnetic_order": "antiferromagnetic", "kind_of_order_is_decided_in_this_method": false}, "notes_on_the_results": {"notes": ["In 10²¹ V/m², Vzz comes out as +4.47 (asymmetry 0.00) at Cm. That isn't given as a value, since the f shell may be partly filled, and this calculation can't be relied on for which of its orbitals are filled.", "By Löwdin's projections, Cu's d orbitals hold 9.65 electrons, and dxy + dx²−y² − (dxz + dyz)/2 − dz² is +0.03, with z along the axis of Vzz. These counts move charge from anions to cations, so they compare only between sites with like neighbours, and to about 0.03 electron. A positive imbalance makes Vzz more positive, but uneven p orbitals, which aren't counted, often outweigh it.", "At Rh, a coarser mesh of k-points may change the gradient by up to a quarter, or by 0.04 × 10²¹ V/m² where it is small.", "The remaining notes are on the crystal's structure and ground state.", "The magnetic order is undecided, since the lowest states are too close to rank with confidence."]}, "run_times": {"this_property": ["r²SCAN single point with electric field gradients, 2 runs (12 atoms, spin-polarised): 27 s (500 k-points) and 43 s (1,323 k-points) on 16 vCPUs (Intel Xeon).", "r²SCAN single point (12 atoms, 512 k-points, spin-polarised): 38 s on 16 vCPUs (Intel Xeon).", "Together these used 29 vCPU-minutes."]}}